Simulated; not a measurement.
{"formula": "TaW4Cr", "space_group": "P4/mmm", "property": "orbital make-up of the electronic states", "method": {"name": "r²SCAN, with Löwdin's projections of the states", "program": "our DFT code", "known_error": "In our tests on 61 crystals, our DFT code and VASP agreed within 0.05 eV on a centre and 1 point on a share nine times in ten, but another choice of orbitals often changes a share by 10 to 60% of itself, and typically moves a centre by 0.1 eV, or by 0.3 for an early metal's d and 0.7 for a metal's p."}, "notes": ["Our DFT code projects the states on free atoms' orbitals, made orthogonal by Löwdin's method, and our own script averages over energy, so counts and shares are approximate.", "A shell's centre is the mean energy of the middle 80% of its filled states, over all its element's atoms, and its marks are the means around their 10% and 90% points. Its count includes its share of the bonds, so a formally empty shell has one too.", "Energies are from the Fermi level, and states are counted down to −17 eV. A shell may have gaps between its marks, so its centre is a mean and needn't be a level. Weight in a distant band can pull a mark far out, and the centre too.", "Densities of states are of both spins, and are converged to about 5%, except beside narrow peaks and in dips. Those at the Fermi level are averaged over about 0.1 eV, so beside a steep edge they take in its tail.", "The rest of the states lies in shells that aren't named, such as most elements' outer s, or in no orbital, as between the atoms. Most metals' empty p shells aren't projected on, so their neighbours' counts and shares take in part of that weight.", "These states are calculated without spin–orbit coupling, which would split Ta 5d and W 5d.", "The remaining notes are on the crystal's structure and ground state.", "r²SCAN puts the magnetic metals Cr, Fe and Co too low in energy beside many of their compounds, so one that has been made can seem unstable, most of all where that element is among its competing phases."], "structure": {"cell": {"a": 3.139, "c": 9.442}, "sites": [["Ta", "1a", 0, 0, 0], ["W", "2g", 0, 0, 0.3428], ["W", "2h", 0.5, 0.5, 0.1762], ["Cr", "1d", 0.5, 0.5, 0.5]], "relaxed_in": "r²SCAN", "starting_structure": "a calculated one from the Alexandria database"}, "values": {"filled_shells": {"Ta 5d": {"electrons_per_atom": 4.0, "centre_eV": -2.59, "lower_mark_eV": -5.0, "upper_mark_eV": -0.9}, "W 5d": {"electrons_per_atom": 4.9, "centre_eV": -2.82, "lower_mark_eV": -4.9, "upper_mark_eV": -1.0}, "Cr 3d": {"electrons_per_atom": 5.2, "centre_eV": -2.17, "lower_mark_eV": -4.3, "upper_mark_eV": -0.8}}, "states_at_the_fermi_level_per_eV_per_atom": 0.42, "mean_states_per_eV_per_atom_in_ranges_from_the_fermi_level": {"−1.5 to 0 eV": 0.86, "−0.3 to 0 eV": 0.38, "0 to 0.3 eV": 0.48, "0 to 1.5 eV": 0.77}, "shares_at_the_fermi_level_percent": {"W 5d": 48, "Cr 3d": 25, "Ta 5d": 10, "the rest": 17}, "states_at_the_fermi_level_per_eV_per_atom_of_its_element": {"Ta 5d": 0.25, "W 5d": 0.3, "Cr 3d": 0.62}}, "ground_state": {"method": "r²SCAN", "program": "our DFT code", "energy_above_hull_meV_per_atom": 100, "magnetic_order": "none"}, "notes_on_the_results": {"notes": ["Within 1.5 eV of the Fermi level the density of states, per eV and atom and averaged over about 0.1 eV, is highest (1.71) at −1.45 eV. Within 1.5 eV of the Fermi level it is lowest (0.36) at −0.30 eV."]}, "run_times": {"this_property": ["Our DFT code, r²SCAN single point with density of states (6 atoms, 484 k-points, 3,087-point k-mesh for the density of states): 27 s on 4 vCPUs (AMD EPYC)."]}}